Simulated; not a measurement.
{"series": "Wet etching by H₂O₂, keeping its O–O bond, with 3 further water molecules: M(OH)₂(H₂O)–OSi(OH)₃", "what_changes": "the element M", "about": "These values are gathered from the members' own records, and the series may have further members that aren't given here. A pair of members is compared in the methods that have both. The methods disagree on it if two put it in opposite orders, each by more than any stated margin, and it's otherwise too close to tell if one is within that margin. Signs are counted likewise. A percentage is null where the mean size is within the margin. Agreement between methods doesn't show that they're right.", "quantities": [{"quantity": "the free-energy barrier at 25 °C, in kJ/mol, as the largest rise from the separate reactants, their complex or an intermediate", "methods_and_checks": ["Each cluster is a free molecule, whose name gives the bond that breaks after a dash, or as atoms 1 and 2 of its SMILES, and one step's rate isn't a film's etch rate. The functionals' values are def2-TZVPD single points by PySCF 2.15.1, in SMD water unless another continuum is named, on B3LYP-D4's structures, which a learned potential proposed, and with B3LYP-D4's vibrations. Any CCSD(T) is Psi4 1.11's DLPNO, with MP2's correction to the basis limit and ωB97M-V's solvation. The separate reactants are the cluster alone, and the etchant with its waters, each at 1 mol/L but for water, which is pure. Every method's barrier is along the path whose top is the lowest found by ωB97M-V, though it may start from a minimum beside that path, and every method's highest free energy is on that same path, which needn't be the lowest by the other methods. These calculations missed their check against measurements. ωB97M-V's barriers are 13 kJ/mol (17%) off on average for molecules in water, and order 49 of 53 clearly different pairs rightly, but its differences are about as far off as the measured ones are large. Against films' etch rates it's 27 kJ/mol (30%) off for Si, Ge and their compounds, and 44 (54%) too low for metals' oxides. It orders only 24 of 35 clear pairs of films rightly, and wrongly makes nitride faster than silica in dilute HF, and Ge slower than Si in H₂O₂.", "A metal starts with at most four neighbours here, fewer than it has in many solids, and so may react far more easily than its film. Its levels include its uptake of water, which is taken to be fast, so they aren't like for like with a nonmetal's. It can take up only the case's own few waters, which it shares with any second metal, so it may still have too few."], "members": [{"member": "Al(OH)₂(H₂O)–OSi(OH)₃", "note": "Binding first.", "ωB97M-V": 47.7, "PBE0-D3(BJ)": 56.8, "r²SCAN-D4": 52.0, "LC-ωPBE-D3(BJ)": 52.7, "CCSD(T)": 50.1, "ωB97M-V in C-PCM": 50.8}, {"member": "Ga(OH)₂(H₂O)–OSi(OH)₃", "note": "Binding first.", "ωB97M-V": 45.8, "PBE0-D3(BJ)": 53.4, "r²SCAN-D4": 45.6, "LC-ωPBE-D3(BJ)": 52.7, "ωB97M-V in C-PCM": 40.4}, {"member": "In(OH)₂(H₂O)–OSi(OH)₃", "note": "Binding first. Its record lists a doubt.", "ωB97M-V": 42.8, "PBE0-D3(BJ)": 37.8, "r²SCAN-D4": 39.5, "LC-ωPBE-D3(BJ)": 43.2, "ωB97M-V in C-PCM": 45.7}, {"member": "Sc(OH)₂(H₂O)–OSi(OH)₃", "note": "Binding first.", "ωB97M-V": 49.5, "PBE0-D3(BJ)": 42.8, "r²SCAN-D4": 48.2, "LC-ωPBE-D3(BJ)": 47.2, "ωB97M-V in C-PCM": 43.4}, {"member": "Y(OH)₂(H₂O)–OSi(OH)₃", "note": "Binding first.", "ωB97M-V": 34.9, "PBE0-D3(BJ)": 35.0, "r²SCAN-D4": 30.6, "LC-ωPBE-D3(BJ)": 35.2, "ωB97M-V in C-PCM": 38.9}], "agreement": {"margin": 4.0, "all methods": {"on_each_member's_sign": {"agree": 5, "disagree": 0}, "on_each_pair's_order": {"agree": 3, "disagree": 1, "too_close_to_tell": 6}}, "PBE0-D3(BJ) against ωB97M-V": {"on_each_member's_sign": {"agree": 5, "disagree": 0}, "on_each_pair's_order": {"agree": 5, "disagree": 0, "too_close_to_tell": 5}, "mean_difference": 1.02, "mean_absolute_difference_as_percent_of_the_mean_size": 12.9, "mean_absolute_difference_in_changes_between_members_as_percent_of_their_mean_size": 129.6}, "r²SCAN-D4 against ωB97M-V": {"on_each_member's_sign": {"agree": 5, "disagree": 0}, "on_each_pair's_order": {"agree": 6, "disagree": 0, "too_close_to_tell": 4}, "mean_difference": -0.96, "mean_absolute_difference_as_percent_of_the_mean_size": 6.1, "mean_absolute_difference_in_changes_between_members_as_percent_of_their_mean_size": 59.5}, "LC-ωPBE-D3(BJ) against ωB97M-V": {"on_each_member's_sign": {"agree": 5, "disagree": 0}, "on_each_pair's_order": {"agree": 5, "disagree": 0, "too_close_to_tell": 5}, "mean_difference": 2.06, "mean_absolute_difference_as_percent_of_the_mean_size": 6.8, "mean_absolute_difference_in_changes_between_members_as_percent_of_their_mean_size": 67.7}, "ωB97M-V in C-PCM against ωB97M-V": {"on_each_member's_sign": {"agree": 5, "disagree": 0}, "on_each_pair's_order": {"agree": 4, "disagree": 0, "too_close_to_tell": 6}, "mean_difference": -0.3, "mean_absolute_difference_as_percent_of_the_mean_size": 9.7, "mean_absolute_difference_in_changes_between_members_as_percent_of_their_mean_size": 84.2}}}, {"quantity": "the path's highest free energy above the separate reactants at 25 °C, in kJ/mol", "methods_and_checks": ["Each cluster is a free molecule, whose name gives the bond that breaks after a dash, or as atoms 1 and 2 of its SMILES, and one step's rate isn't a film's etch rate. The functionals' values are def2-TZVPD single points by PySCF 2.15.1, in SMD water unless another continuum is named, on B3LYP-D4's structures, which a learned potential proposed, and with B3LYP-D4's vibrations. Any CCSD(T) is Psi4 1.11's DLPNO, with MP2's correction to the basis limit and ωB97M-V's solvation. The separate reactants are the cluster alone, and the etchant with its waters, each at 1 mol/L but for water, which is pure. Every method's barrier is along the path whose top is the lowest found by ωB97M-V, though it may start from a minimum beside that path, and every method's highest free energy is on that same path, which needn't be the lowest by the other methods. These calculations missed their check against measurements. ωB97M-V's barriers are 13 kJ/mol (17%) off on average for molecules in water, and order 49 of 53 clearly different pairs rightly, but its differences are about as far off as the measured ones are large. Against films' etch rates it's 27 kJ/mol (30%) off for Si, Ge and their compounds, and 44 (54%) too low for metals' oxides. It orders only 24 of 35 clear pairs of films rightly, and wrongly makes nitride faster than silica in dilute HF, and Ge slower than Si in H₂O₂.", "A metal starts with at most four neighbours here, fewer than it has in many solids, and so may react far more easily than its film. Its levels include its uptake of water, which is taken to be fast, so they aren't like for like with a nonmetal's. It can take up only the case's own few waters, which it shares with any second metal, so it may still have too few."], "members": [{"member": "Al(OH)₂(H₂O)–OSi(OH)₃", "ωB97M-V": 40.0, "PBE0-D3(BJ)": 38.0, "r²SCAN-D4": 30.7, "LC-ωPBE-D3(BJ)": 44.8, "CCSD(T)": 49.0, "ωB97M-V in C-PCM": 37.5}, {"member": "Ga(OH)₂(H₂O)–OSi(OH)₃", "ωB97M-V": 37.2, "PBE0-D3(BJ)": 36.2, "r²SCAN-D4": 22.9, "LC-ωPBE-D3(BJ)": 45.7, "ωB97M-V in C-PCM": 32.6}, {"member": "In(OH)₂(H₂O)–OSi(OH)₃", "ωB97M-V": 8.4, "PBE0-D3(BJ)": 8.4, "r²SCAN-D4": -10.4, "LC-ωPBE-D3(BJ)": 15.1, "ωB97M-V in C-PCM": 2.1}, {"member": "Sc(OH)₂(H₂O)–OSi(OH)₃", "ωB97M-V": -11.5, "PBE0-D3(BJ)": -8.3, "r²SCAN-D4": -25.3, "LC-ωPBE-D3(BJ)": -4.2, "ωB97M-V in C-PCM": -22.3}, {"member": "Y(OH)₂(H₂O)–OSi(OH)₃", "ωB97M-V": -26.1, "PBE0-D3(BJ)": -17.2, "r²SCAN-D4": -38.0, "LC-ωPBE-D3(BJ)": -18.2, "ωB97M-V in C-PCM": -64.0}], "agreement": {"margin": 4.0, "all methods": {"on_each_member's_sign": {"agree": 4, "disagree": 1}, "on_each_pair's_order": {"agree": 9, "disagree": 0, "too_close_to_tell": 1}}, "PBE0-D3(BJ) against ωB97M-V": {"on_each_member's_sign": {"agree": 5, "disagree": 0}, "on_each_pair's_order": {"agree": 9, "disagree": 0, "too_close_to_tell": 1}, "mean_difference": 1.82, "mean_absolute_difference_as_percent_of_the_mean_size": 12.3, "mean_absolute_difference_in_changes_between_members_as_percent_of_their_mean_size": 14.4}, "r²SCAN-D4 against ωB97M-V": {"on_each_member's_sign": {"agree": 4, "disagree": 1}, "on_each_pair's_order": {"agree": 9, "disagree": 0, "too_close_to_tell": 1}, "mean_difference": -13.6, "mean_absolute_difference_as_percent_of_the_mean_size": 55.3, "mean_absolute_difference_in_changes_between_members_as_percent_of_their_mean_size": 11.8}, "LC-ωPBE-D3(BJ) against ωB97M-V": {"on_each_member's_sign": {"agree": 5, "disagree": 0}, "on_each_pair's_order": {"agree": 9, "disagree": 0, "too_close_to_tell": 1}, "mean_difference": 7.04, "mean_absolute_difference_as_percent_of_the_mean_size": 28.6, "mean_absolute_difference_in_changes_between_members_as_percent_of_their_mean_size": 4.8}, "ωB97M-V in C-PCM against ωB97M-V": {"on_each_member's_sign": {"agree": 4, "disagree": 0, "too_close_to_tell": 1}, "on_each_pair's_order": {"agree": 9, "disagree": 0, "too_close_to_tell": 1}, "mean_difference": -12.4, "mean_absolute_difference_as_percent_of_the_mean_size": 50.4, "mean_absolute_difference_in_changes_between_members_as_percent_of_their_mean_size": 42.6}}}, {"quantity": "the free energy of the whole reaction with the neutral reagent, between separate molecules with no explicit water at 25 °C, in kJ/mol", "methods_and_checks": ["Each cluster is a free molecule, whose name gives the bond that breaks after a dash, or as atoms 1 and 2 of its SMILES, and one step's rate isn't a film's etch rate. The functionals' values are def2-TZVPD single points by PySCF 2.15.1, in SMD water unless another continuum is named, on B3LYP-D4's structures, which a learned potential proposed, and with B3LYP-D4's vibrations. Any CCSD(T) is Psi4 1.11's DLPNO, with MP2's correction to the basis limit and ωB97M-V's solvation. The separate reactants are the cluster alone, and the etchant with its waters, each at 1 mol/L but for water, which is pure.", "Against eight measured equilibria, ωB97M-V's net reactions are 28 kJ/mol (109%) too favourable for the four in which HF replaces a borate's OH, and 6 (47%) off on average for the rest."], "members": [{"member": "Al(OH)₂(H₂O)–OSi(OH)₃", "ωB97M-V": 30.7, "PBE0-D3(BJ)": 34.4, "r²SCAN-D4": 30.9, "LC-ωPBE-D3(BJ)": 34.5, "CCSD(T)": 31.0, "ωB97M-V in C-PCM": 38.5}, {"member": "Ga(OH)₂(H₂O)–OSi(OH)₃", "ωB97M-V": 21.2, "PBE0-D3(BJ)": 24.6, "r²SCAN-D4": 20.6, "LC-ωPBE-D3(BJ)": 24.8, "CCSD(T)": 20.1, "ωB97M-V in C-PCM": 28.0}, {"member": "In(OH)₂(H₂O)–OSi(OH)₃", "ωB97M-V": 25.1, "PBE0-D3(BJ)": 25.5, "r²SCAN-D4": 20.7, "LC-ωPBE-D3(BJ)": 29.1, "CCSD(T)": 27.3, "ωB97M-V in C-PCM": 30.9}, {"member": "Sc(OH)₂(H₂O)–OSi(OH)₃", "ωB97M-V": 5.2, "PBE0-D3(BJ)": 8.5, "r²SCAN-D4": -1.6, "LC-ωPBE-D3(BJ)": 10.4, "CCSD(T)": 5.7, "ωB97M-V in C-PCM": 8.7}, {"member": "Y(OH)₂(H₂O)–OSi(OH)₃", "ωB97M-V": 9.6, "PBE0-D3(BJ)": 13.3, "r²SCAN-D4": 6.8, "LC-ωPBE-D3(BJ)": 14.7, "CCSD(T)": 7.6, "ωB97M-V in C-PCM": 0.6}], "agreement": {"margin": 4.0, "all methods": {"on_each_member's_sign": {"agree": 3, "disagree": 0, "too_close_to_tell": 2}, "on_each_pair's_order": {"agree": 7, "disagree": 1, "too_close_to_tell": 2}}, "PBE0-D3(BJ) against ωB97M-V": {"on_each_member's_sign": {"agree": 5, "disagree": 0}, "on_each_pair's_order": {"agree": 9, "disagree": 0, "too_close_to_tell": 1}, "mean_difference": 2.9, "mean_absolute_difference_as_percent_of_the_mean_size": 15.8, "mean_absolute_difference_in_changes_between_members_as_percent_of_their_mean_size": 10.5}, "r²SCAN-D4 against ωB97M-V": {"on_each_member's_sign": {"agree": 4, "disagree": 0, "too_close_to_tell": 1}, "on_each_pair's_order": {"agree": 9, "disagree": 0, "too_close_to_tell": 1}, "mean_difference": -2.88, "mean_absolute_difference_as_percent_of_the_mean_size": 16.1, "mean_absolute_difference_in_changes_between_members_as_percent_of_their_mean_size": 26.8}, "LC-ωPBE-D3(BJ) against ωB97M-V": {"on_each_member's_sign": {"agree": 5, "disagree": 0}, "on_each_pair's_order": {"agree": 9, "disagree": 0, "too_close_to_tell": 1}, "mean_difference": 4.34, "mean_absolute_difference_as_percent_of_the_mean_size": 23.6, "mean_absolute_difference_in_changes_between_members_as_percent_of_their_mean_size": 6.8}, "CCSD(T) against ωB97M-V": {"on_each_member's_sign": {"agree": 5, "disagree": 0}, "on_each_pair's_order": {"agree": 7, "disagree": 0, "too_close_to_tell": 3}, "mean_difference": -0.02, "mean_absolute_difference_as_percent_of_the_mean_size": 6.6, "mean_absolute_difference_in_changes_between_members_as_percent_of_their_mean_size": 15.0}, "ωB97M-V in C-PCM against ωB97M-V": {"on_each_member's_sign": {"agree": 4, "disagree": 0, "too_close_to_tell": 1}, "on_each_pair's_order": {"agree": 8, "disagree": 1, "too_close_to_tell": 1}, "mean_difference": 2.98, "mean_absolute_difference_as_percent_of_the_mean_size": 35.8, "mean_absolute_difference_in_changes_between_members_as_percent_of_their_mean_size": 55.5}}}]}